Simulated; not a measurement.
{"material": "amorphous La₀.₇Si₀.₃O₁.₆₅ on monolayer MoS₂", "family": "amorphous insulators on monolayer channels", "design": {"channel": "MoS2", "host": "La", "guest": "Si", "share": 0.3, "nitrogen": 0}, "what": "one periodic stack of amorphous La₀.₇Si₀.₃O₁.₆₅ and monolayer MoS₂, with two interfaces", "formula": "La28Mo12H8O70S24Si12", "method": "A stack is periodic, with one perfect trigonal prismatic sheet of 12 formula units between the two faces of a film of the insulator. The film was melted and quenched alone by the learned potential PET-MAD, with every mass set to 25 u, and four hydrogens on each face, which extra anions balance (two H₂O in an oxide). Restraints kept it within 21 Å, the anions apart, and each hydrogen on an anion near its face. That potential, with D3's dispersion, laid the sheet on the film and set the stack's height. Then r²SCAN+rVV10 relaxed its atoms for up to about eight steps at Γ, and r²SCAN at one other k-point lined up the sheet and the film's middle by the potentials at their atoms. The insulator's edges are medians over 6 cells of the glass alone, which PET-MAD quenched and r²SCAN relaxed. They are from PBE0 with 1/ε∞ of exact exchange, in one snapshot of PET-MAD's zero-point and 300 K vibrations. The sheet is cut from the 2H crystal, as r²SCAN+rVV10 relaxes that. Its edges are the free sheet's in HSE06, each moved as spin–orbit coupling moves r²SCAN's. The code is our DFT code, but for the crystal, the spin–orbit shifts and the glass's ε∞, which are VASP's.", "check_against_measurements": {"summary": "This method failed its check, against 20 barriers for holes by photoemission on MoS₂ and WS₂ of one or more layers. A change of insulator was 1.31 eV off (root mean square), where 0.5 was allowed and predicting no change gives 1.28. The values were 1.0 eV off, and the worst, one each of TiO₂ and ZnO, 2.5 eV. Three changes of channel on silica were 0.95 eV off, against 0.57. Six conduction edges by internal photoemission were from 0.4 eV too low to 1.4 eV too high. These figures are from before hydrogen was tethered to the anions in the melt. The channel's gap, which the barrier for electrons subtracts, is unchecked, as are the density, the permittivity and the bonds.", "properties": {}}, "caveats": ["The barriers rest on the dipoles of the film's faces, which the potential and the assumed amount of hydrogen set, and the standard errors leave that out. The potential feels no long-range field, and nothing keeps a film unpolarised. So a stack's barriers are for the film's middle, between faces whose own can differ by 2 eV. An insulator that is grown on a sheet may meet it quite differently, and its screening of the sheet's gap isn't included.", "A stack has a gap if r²SCAN gives it over 0.3 eV at its one k-point. The others are averaged in, and the mean is unsound if they are the majority.", "By our own rule, a cell is partly crystallised if its cations' strongest Bragg peak is over half a perfect crystal's. Glassy ones have 0.15 to 0.4 of it, and some lie between.", "The hybrid's gaps of these glasses can miss those of real films by about 2 eV either way. Silica's is 9.9 eV against a measured 8.9 (Afanas'ev and Stesmans, 2000).", "The quick quench leaves defects in some films, such as molecules of water, or silicon with under four anions."], "this_stack": {"electron_barrier_ev": 3.49, "hole_barrier_ev": 0.455, "r2scan_gap_at_one_k_point_ev": 1.455}, "mean_of_all_stacks": {"electron_barrier_ev": 3.73, "hole_barrier_ev": 0.213, "percent_with_a_gap": 93.75}, "partly_crystallised": false, "strongest_bragg_peak_of_the_cations": 0.184, "closest_pair_across_without_hydrogen": {"atoms": "S–O", "angstrom": 2.85}, "hydrogens_on_no_anion": 0, "oxygens_with_two_or_more_hydrogens": 0, "silicons_with_under_four_anions": 0, "quench_ps": 15.3, "structure_from_learned_potential": {"lattice_angstrom": [[11.0, 0.0, 0.0], [-5.5, 9.526, 0.0], [0.0, 0.0, 24.117]], "sites_fractional": [["Mo", 0.1789, 0.6658, 0.0674], ["S", 0.8455, 0.335, 0.0016], ["S", 0.8472, 0.3354, 0.131], ["Mo", 0.3459, 0.9995, 0.0661], ["S", 0.0142, 0.6667, 0.0023], ["S", 0.0132, 0.6682, 0.1312], ["Mo", 0.1811, 0.1668, 0.0654], ["S", 0.8446, 0.8322, 0.0017], ["S", 0.8471, 0.8339, 0.131], ["Mo", 0.3456, 0.5006, 0.0669], ["S", 0.0128, 0.1669, 0.0021], ["S", 0.0137, 0.1685, 0.1288], ["Mo", 0.5119, 0.8321, 0.0685], ["S", 0.18, 0.5015, 0.002], ["S", 0.1787, 0.4994, 0.1313], ["Mo", 0.5109, 0.3336, 0.0662], ["S", 0.18, 0.9991, 0.0009], ["S", 0.1806, 0.0001, 0.1298], ["Mo", 0.6781, 0.6677, 0.0672], ["S", 0.3468, 0.3357, 0.0017], ["S", 0.3445, 0.3325, 0.1307], ["Mo", 0.8463, 0.9991, 0.0664], ["S", 0.5124, 0.668, 0.003], ["S", 0.5118, 0.6659, 0.1324], ["Mo", 0.6791, 0.169, 0.0666], ["S", 0.3461, 0.8304, 0.004], ["S", 0.3452, 0.8342, 0.1322], ["Mo", 0.8465, 0.5014, 0.0668], ["S", 0.5126, 0.1674, 0.0017], ["S", 0.5107, 0.1677, 0.1302], ["Mo", 0.0131, 0.8333, 0.0659], ["S", 0.6782, 0.5017, 0.0033], ["S", 0.6776, 0.4998, 0.1307], ["Mo", 0.0133, 0.3358, 0.0659], ["S", 0.6785, 0.0005, 0.004], ["S", 0.6813, 0.0024, 0.1315], ["O", 0.1523, 0.4128, 0.339], ["La", 0.9109, 0.9962, 0.5592], ["O", 0.2946, 0.229, 0.6083], ["O", 0.9327, 0.6757, 0.6547], ["La", 0.8331, 0.7444, 0.8209], ["O", 0.0353, 0.7729, 0.771], ["O", 0.9906, 0.2358, 0.8747], ["O", 0.2036, 0.8379, 0.269], ["O", 0.7274, 0.7796, 0.592], ["La", 0.3596, 0.6117, 0.4113], ["La", 0.7091, 0.1783, 0.6157], ["O", 0.6642, 0.1841, 0.846], ["O", 0.0439, 0.6925, 0.35], ["La", 0.7244, 0.0978, 0.455], ["La", 0.2757, 0.8226, 0.7977], ["O", 0.5115, 0.4917, 0.5883], ["Si", 0.7112, 0.7404, 0.4346], ["La", 0.0421, 0.4786, 0.5351], ["O", 0.6351, 0.1809, 0.2511], ["O", 0.5205, 0.3758, 0.683], ["Si", 0.085, 0.3363, 0.4005], ["La", 0.0796, 0.927, 0.702], ["Si", 0.9711, 0.131, 0.821], ["O", 0.1149, 0.5684, 0.265], ["O", 0.393, 0.9211, 0.8828], ["O", 0.6313, 0.1206, 0.3701], ["O", 0.3317, 0.9626, 0.3937], ["O", 0.2444, 0.8197, 0.6924], ["O", 0.5169, 0.6795, 0.7067], ["Si", 0.2979, 0.8032, 0.6324], ["Si", 0.4191, 0.3722, 0.6346], ["O", 0.4634, 0.8359, 0.4524], ["Si", 0.0453, 0.411, 0.2896], ["La", 0.5351, 0.7567, 0.5461], ["O", 0.5824, 0.2681, 0.5806], ["La", 0.0634, 0.2743, 0.6699], ["La", 0.9134, 0.4192, 0.8558], ["O", 0.6527, 0.4232, 0.3652], ["O", 0.3238, 0.4443, 0.6571], ["O", 0.3971, 0.4284, 0.2645], ["La", 0.2624, 0.3306, 0.5169], ["O", 0.409, 0.1983, 0.3085], ["O", 0.0678, 0.039, 0.2342], ["Si", 0.3779, 0.9211, 0.4519], ["O", 0.1803, 0.1747, 0.723], ["O", 0.6118, 0.7051, 0.8646], ["O", 0.1323, 0.0721, 0.5004], ["O", 0.6177, 0.7352, 0.3782], ["O", 0.2379, 0.5557, 0.7256], ["O", 0.9211, 0.6304, 0.5445], ["O", 0.3776, 0.3195, 0.8031], ["O", 0.5043, 0.8402, 0.7961], ["O", 0.3008, 0.0581, 0.7759], ["La", 0.3435, 0.0794, 0.5515], ["O", 0.8282, 0.9805, 0.8302], ["O", 0.7846, 0.8945, 0.4642], ["O", 0.2964, 0.5626, 0.5105], ["O", 0.8305, 0.6977, 0.4233], ["O", 0.4457, 0.3001, 0.4871], ["O", 0.6814, 0.6796, 0.2789], ["O", 0.8066, 0.3568, 0.4834], ["O", 0.1512, 0.7085, 0.5963], ["O", 0.9462, 0.393, 0.6416], ["O", 0.8217, 0.4208, 0.7707], ["O", 0.6569, 0.5704, 0.771], ["O", 0.0426, 0.2708, 0.5592], ["O", 0.9002, 0.3763, 0.3198], ["Si", 0.0114, 0.7307, 0.5946], ["O", 0.108, 0.5854, 0.8175], ["O", 0.0698, 0.8982, 0.5968], ["La", 0.076, 0.906, 0.43], ["La", 0.2035, 0.2108, 0.2989], ["Si", 0.1662, 0.704, 0.3081], ["O", 0.2242, 0.3303, 0.4192], ["La", 0.0132, 0.5583, 0.7199], ["La", 0.612, 0.425, 0.2721], ["Si", 0.3606, 0.5972, 0.6817], ["O", 0.8331, 0.5726, 0.8838], ["O", 0.8305, 0.9275, 0.3204], ["La", 0.4342, 0.9825, 0.3013], ["La", 0.6631, 0.4576, 0.5249], ["O", 0.6343, 0.126, 0.707], ["Si", 0.2485, 0.1723, 0.7828], ["O", 0.8627, 0.0741, 0.651], ["O", 0.0793, 0.462, 0.4338], ["O", 0.3014, 0.723, 0.3418], ["O", 0.7035, 0.0183, 0.5464], ["O", 0.9384, 0.1938, 0.3955], ["La", 0.7936, 0.1217, 0.3033], ["La", 0.477, 0.2223, 0.4019], ["O", 0.5852, 0.8748, 0.2921], ["La", 0.4604, 0.5663, 0.8008], ["La", 0.5844, 0.2757, 0.7606], ["La", 0.7014, 0.6409, 0.6728], ["La", 0.8705, 0.4923, 0.3959], ["La", 0.9598, 0.8228, 0.2815], ["O", 0.2372, 0.859, 0.4891], ["O", 0.4937, 0.0742, 0.4778], ["La", 0.6069, 0.9072, 0.8785], ["O", 0.3604, 0.6936, 0.6303], ["O", 0.8532, 0.581, 0.2496], ["O", 0.4164, 0.941, 0.6028], ["O", 0.5817, 0.6277, 0.4737], ["La", 0.7166, 0.9758, 0.7326], ["Si", 0.6699, 0.798, 0.3135], ["O", 0.8414, 0.8472, 0.7263], ["O", 0.1079, 0.0058, 0.3489], ["O", 0.9463, 0.2005, 0.7667], ["O", 0.1064, 0.1074, 0.8238], ["O", 0.0178, 0.2775, 0.2537], ["H", 0.9179, 0.5476, 0.243], ["H", 0.4016, 0.5114, 0.2493], ["H", 0.0307, 0.0728, 0.2056], ["H", 0.6389, 0.1737, 0.2114], ["H", 0.3497, 0.9342, 0.9151], ["H", 0.5891, 0.1588, 0.8725], ["H", 0.779, 0.5578, 0.9172], ["H", 0.02, 0.2147, 0.9097]]}, "structure_after_r2scan": {"lattice_angstrom": [[11.0, 0.0, 0.0], [-5.5, 9.526, 0.0], [0.0, 0.0, 24.117]], "sites_fractional": [["Mo", 0.1584, 0.5939, 0.0667], ["S", 0.8239, 0.2624, 0.0011], ["S", 0.8262, 0.2619, 0.1311], ["Mo", 0.3238, 0.926, 0.066], ["S", 0.9922, 0.5938, 0.0018], ["S", 0.9925, 0.595, 0.1312], ["Mo", 0.1583, 0.0941, 0.0656], ["S", 0.8242, 0.7606, 0.0019], ["S", 0.8266, 0.763, 0.1319], ["Mo", 0.3249, 0.4272, 0.0668], ["S", 0.9912, 0.0944, 0.0008], ["S", 0.9913, 0.0968, 0.1288], ["Mo", 0.4903, 0.7596, 0.0675], ["S", 0.16, 0.4289, 0.0012], ["S", 0.1575, 0.4267, 0.1313], ["Mo", 0.4901, 0.2608, 0.0667], ["S", 0.1578, 0.9266, 0.0009], ["S", 0.1582, 0.928, 0.1308], ["Mo", 0.6582, 0.5955, 0.0674], ["S", 0.3253, 0.2617, 0.0013], ["S", 0.3225, 0.259, 0.1316], ["Mo", 0.8251, 0.9275, 0.0662], ["S", 0.4915, 0.594, 0.0024], ["S", 0.4905, 0.5937, 0.1323], ["Mo", 0.6583, 0.0955, 0.0666], ["S", 0.3248, 0.7589, 0.0021], ["S", 0.3237, 0.7605, 0.1321], ["Mo", 0.825, 0.4284, 0.0668], ["S", 0.4914, 0.0953, 0.002], ["S", 0.489, 0.0924, 0.1307], ["Mo", 0.9914, 0.7608, 0.0663], ["S", 0.6573, 0.4283, 0.0025], ["S", 0.6572, 0.4271, 0.1317], ["Mo", 0.9914, 0.2624, 0.0653], ["S", 0.6568, 0.9262, 0.0036], ["S", 0.659, 0.9286, 0.1318], ["O", 0.1583, 0.427, 0.335], ["La", 0.9185, 0.0166, 0.5597], ["O", 0.2967, 0.2578, 0.6115], ["O", 0.9391, 0.695, 0.6551], ["La", 0.8452, 0.7762, 0.8207], ["O", 0.0432, 0.795, 0.772], ["O", 0.9965, 0.2652, 0.8746], ["O", 0.2106, 0.8512, 0.2641], ["O", 0.735, 0.798, 0.5921], ["La", 0.3706, 0.6366, 0.4113], ["La", 0.7238, 0.2053, 0.6146], ["O", 0.6605, 0.2058, 0.8496], ["O", 0.0456, 0.6992, 0.3425], ["La", 0.7342, 0.123, 0.457], ["La", 0.2788, 0.8372, 0.7975], ["O", 0.5112, 0.5169, 0.5893], ["Si", 0.7249, 0.7677, 0.4331], ["La", 0.0529, 0.5042, 0.5336], ["O", 0.6332, 0.2014, 0.2501], ["O", 0.5313, 0.4005, 0.683], ["Si", 0.0939, 0.3594, 0.398], ["La", 0.0902, 0.9505, 0.7024], ["Si", 0.9808, 0.162, 0.82], ["O", 0.1277, 0.5815, 0.2589], ["O", 0.385, 0.9215, 0.8872], ["O", 0.6407, 0.1467, 0.372], ["O", 0.339, 0.9834, 0.3958], ["O", 0.2538, 0.8471, 0.6917], ["O", 0.5357, 0.7208, 0.7068], ["Si", 0.304, 0.8242, 0.6319], ["Si", 0.4246, 0.4003, 0.6374], ["O", 0.4704, 0.8578, 0.4536], ["Si", 0.0522, 0.425, 0.2852], ["La", 0.5391, 0.7766, 0.5476], ["O", 0.5925, 0.2942, 0.5822], ["La", 0.0764, 0.2957, 0.6685], ["La", 0.9092, 0.4439, 0.8572], ["O", 0.6599, 0.4447, 0.3636], ["O", 0.3385, 0.4736, 0.6676], ["O", 0.3922, 0.4316, 0.2556], ["La", 0.2685, 0.3518, 0.5161], ["O", 0.4124, 0.2173, 0.3111], ["O", 0.0871, 0.0476, 0.2315], ["Si", 0.3852, 0.9436, 0.4545], ["O", 0.1898, 0.1948, 0.7249], ["O", 0.6211, 0.739, 0.8689], ["O", 0.1439, 0.0966, 0.5024], ["O", 0.6345, 0.7707, 0.3772], ["O", 0.2612, 0.6035, 0.733], ["O", 0.929, 0.6575, 0.5439], ["O", 0.3852, 0.3446, 0.8051], ["O", 0.5117, 0.8664, 0.7965], ["O", 0.3089, 0.0807, 0.7806], ["La", 0.3552, 0.107, 0.554], ["O", 0.8368, 0.0124, 0.8288], ["O", 0.809, 0.9214, 0.4631], ["O", 0.3021, 0.584, 0.5092], ["O", 0.8398, 0.719, 0.4194], ["O", 0.4558, 0.3245, 0.489], ["O", 0.6748, 0.6938, 0.278], ["O", 0.8138, 0.3796, 0.4835], ["O", 0.1569, 0.7287, 0.5964], ["O", 0.9583, 0.4163, 0.6437], ["O", 0.823, 0.4433, 0.772], ["O", 0.6645, 0.6018, 0.7735], ["O", 0.0469, 0.295, 0.5572], ["O", 0.9097, 0.3994, 0.3153], ["Si", 0.0187, 0.753, 0.5952], ["O", 0.1046, 0.6032, 0.8213], ["O", 0.0793, 0.9212, 0.5984], ["La", 0.0809, 0.9268, 0.4349], ["La", 0.2049, 0.2212, 0.3013], ["Si", 0.1732, 0.7157, 0.3025], ["O", 0.2325, 0.3521, 0.4172], ["La", 0.0176, 0.5758, 0.7204], ["La", 0.6116, 0.4408, 0.2722], ["Si", 0.3753, 0.6316, 0.6863], ["O", 0.8365, 0.6036, 0.8893], ["O", 0.8379, 0.9518, 0.3099], ["La", 0.4334, 0.999, 0.3039], ["La", 0.6709, 0.4852, 0.5268], ["O", 0.6441, 0.1503, 0.7058], ["Si", 0.2567, 0.1959, 0.7853], ["O", 0.8752, 0.0965, 0.6503], ["O", 0.0891, 0.4866, 0.4305], ["O", 0.3064, 0.7398, 0.3391], ["O", 0.7103, 0.0364, 0.5467], ["O", 0.9455, 0.2175, 0.3938], ["La", 0.7944, 0.1454, 0.3044], ["La", 0.4873, 0.2454, 0.4042], ["O", 0.5871, 0.8973, 0.2912], ["La", 0.4711, 0.5957, 0.8039], ["La", 0.5861, 0.2926, 0.759], ["La", 0.7102, 0.6658, 0.6737], ["La", 0.8777, 0.5099, 0.395], ["La", 0.9647, 0.834, 0.284], ["O", 0.2443, 0.8814, 0.4916], ["O", 0.5015, 0.0971, 0.4801], ["La", 0.6154, 0.9445, 0.876], ["O", 0.3617, 0.7102, 0.6312], ["O", 0.8518, 0.5976, 0.2399], ["O", 0.4243, 0.9587, 0.6012], ["O", 0.5937, 0.6568, 0.4722], ["La", 0.7252, 0.9973, 0.7304], ["Si", 0.6754, 0.822, 0.3103], ["O", 0.8535, 0.8722, 0.727], ["O", 0.1071, 0.0148, 0.3505], ["O", 0.9618, 0.233, 0.7651], ["O", 0.1147, 0.1363, 0.8264], ["O", 0.0189, 0.2871, 0.2504], ["H", 0.9129, 0.558, 0.2406], ["H", 0.3982, 0.5204, 0.2477], ["H", 0.0244, 0.0808, 0.22], ["H", 0.6403, 0.189, 0.2109], ["H", 0.339, 0.9453, 0.9155], ["H", 0.5813, 0.1846, 0.8733], ["H", 0.7523, 0.5771, 0.9105], ["H", 0.0509, 0.259, 0.9047]]}, "definitions": "The barrier for holes is the channel's valence edge less the insulator's, and that for electrons is the insulator's conduction edge less the channel's. By our own rule, the glass's valence edge passes over one filled level for every 20 anions, which in oxides usually puts it 0.2 to 0.7 eV under the highest, and with nitrogen can put it further. Its conduction edge passes over up to as many empty levels that are spread over fewer than ten atoms.", "run_times": ["r²SCAN and HSE06 on the channel in our DFT code, 2 runs (3 to 12 atoms): 8 to 30 s each on 16 vCPUs (AMD EPYC, Intel Xeon).", "melt, quench and vibrations of the glass with PET-MAD, 6 runs (98 atoms): 1,743 to 2,119 s each on 4 vCPUs (AMD EPYC).", "r²SCAN relaxation of the glass in our DFT code, 6 runs (98 atoms): 202 to 848 s each on 16 vCPUs (AMD EPYC, Intel Xeon).", "levels of the glass in our DFT code, once with HSE06 and twice with dielectric-dependent PBE0, 6 runs (98 atoms): 207 to 514 s each on 16 vCPUs (AMD EPYC).", "melt and quench of the film with PET-MAD, 16 runs (118 atoms): 1,985 to 2,770 s each on 4 vCPUs (AMD EPYC).", "relaxation of the sheet on the film with PET-MAD and D3, 16 runs (154 atoms): 447 to 1,553 s each on 4 vCPUs (AMD EPYC).", "r²SCAN+rVV10 relaxation of the stack in our DFT code, 16 runs (154 atoms): 77 to 162 s each on 16 vCPUs (AMD EPYC, Intel Xeon)."]}